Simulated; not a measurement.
{"formula": "C2H6Cd", "space_group": "P2_1/c", "property": "Bader charges", "method": {"name": "r²SCAN+rVV10, with Bader's analysis of the density", "program": "our DFT code", "known_error": "In our tests on over 100 crystals, our DFT code's and VASP's mean charges of an element differed by 0.01 e in the median, and by about 0.3 e at most, in perchlorates, where our DFT code's match a calculation with all the electrons."}, "notes": ["A Bader charge is not an oxidation state: in a salt it's usually smaller, and in an alloy it also counts how the atoms share the space.", "Our own script averages the atoms' charges, and gives any maximum of the density on a bond between two like atoms of a non-metal or metalloid to those atoms.", "The remaining notes are on the crystal's structure and ground state.", "In a crystal of molecules, the gap in r²SCAN+rVV10 was typically 35 to 45% narrower than by G₀W₀ in our tests."], "caution": "The crystal's structure or ground state is in some doubt; see the notes after the results.", "structure": {"cell": {"a": 6.894, "b": 7.399, "c": 7.932, "beta": 117.95}, "sites": [["Cd", "4e", 0.2448, 0.0932, 0.0145], ["C", "4e", 0.0483, 0.1945, 0.3338], ["C", "4e", 0.447, 0.6159, 0.6985], ["H", "4e", 0.0434, 0.7435, 0.3127], ["H", "4e", 0.0674, 0.6425, 0.12], ["H", "4e", 0.1567, 0.0841, 0.3396], ["H", "4e", 0.3931, 0.646, 0.8051], ["H", "4e", 0.3822, 0.0704, 0.7269], ["H", "4e", 0.4363, 0.74, 0.6198]], "relaxed_in": "r²SCAN+rVV10", "starting_structure": "a measured one from the Crystallography Open Database"}, "values": {"mean_charges_e": {"Cd": 0.78, "C": -0.38, "H": 0.0}, "mean_basin_volumes_Å3": {"Cd": 22.4, "C": 12.7, "H": 6.9}}, "ground_state": {"method": "r²SCAN+rVV10", "program": "our DFT code", "energy_above_hull_meV_per_atom": 193, "magnetic_order": "none"}, "notes_on_the_results": {"notes": ["The remaining notes are on the crystal's structure and ground state.", "Its volume ends 11% smaller and its cell's a ends 8% shorter than in the measured structure from which it began. The calculation leaves out thermal and zero-point expansion."]}, "run_times": {"this_property": ["Our DFT code, r²SCAN+rVV10 single point with Bader charges (36 atoms, 120 k-points): 17 s on 16 vCPUs (AMD EPYC)."]}}